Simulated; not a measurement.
{"formula": "SrLaMnWO6", "space_group": "I-4", "property": "effective masses", "method": {"name": "r²SCAN+U without spin–orbit coupling or phonons, as the bare bands' conductivity masses, averaged over each edge's carriers at 300 K", "program": "The DFT code and BoltzTraP2 26.3.1"}, "notes": ["A carrier's mass is the harmonic mean over directions.", "The distance to the next band is the least at one k-point, among the states within 0.1 eV of the edge.", "Spin–orbit coupling on its heavy atoms can change the masses markedly.", "The moments are held in their order, which a real crystal may have lost at 300 K. Another order, even of nearly the same energy, can halve or double a heavy mass.", "Values are capped at 50 mₑ. A heavier mass is only rough, and the interpolation's noise can make it far too light.", "These masses can depend strongly on the U, and with the same U two codes differed by a quarter in one of our tests. Real carriers in such a crystal may hop as small polarons, which are left out.", "The remaining notes are on the crystal's structure and ground state.", "The gap in r²SCAN+U may be too narrow, but a U on Mo or W can also open a gap in a crystal that is really a metal.", "The magnetic orders were compared without spin–orbit coupling, which is strong on W, and can change which is lowest.", "r²SCAN+U can choose the wrong magnetic order, or give one to a crystal that really has none."], "caution": "Some of these results are doubtful; see the notes after them.", "structure": {"cell": {"a": 5.733, "c": 8.002}, "sites": [["Sr", "2a", 0, 0, 0], ["La", "2b", 0, 0, 0.5], ["Mn", "2c", 0, 0.5, 0.25], ["W", "2d", 0, 0.5, 0.75], ["O", "4f", 0, 0.5, 0.5123], ["O", "8g", 0.1792, 0.1978, 0.7379]], "relaxed_in": "r²SCAN+U (U = 1.7 eV on Mn and 3 eV on W)", "starting_structure": "a calculated one from the Materials Project"}, "values": {"electron_mass_mₑ": 2.9, "electron_masses_by_direction_mₑ": {"in the ab plane": 2.9, "along c": 2.9}, "electron_density_of_states_mass_mₑ": 4.9, "effective_density_of_conduction_states_at_300_K_per_cm3": 2.7e+20, "distance_to_the_next_conduction_band_of_its_spin_eV": 0.0, "hole_mass_mₑ": 4.3, "hole_masses_by_direction_mₑ": {"in the ab plane": 2.9, "along c": "over 50"}, "hole_density_of_states_mass_mₑ": 6.2, "effective_density_of_valence_states_at_300_K_per_cm3": 3.9e+20, "distance_to_the_next_valence_band_of_its_spin_eV": 0.55}, "ground_state": {"method": "r²SCAN+U", "program": "dft", "energy_above_hull_meV_per_atom": 47, "magnetic_order": "antiferromagnetic"}, "notes_on_the_results": {"notes": ["Two bands of one spin meet at the conduction bottom.", "Holes: 2.90 mₑ in the ab plane and 2100 along c, with a harmonic mean of 4.34. Their density-of-states mass, with all bands and valleys, is 6.19 mₑ. At the edge's own wavevector, the next band of its spin lies 0.91 eV lower. Among the states within 0.1 eV of the edge, that vertical distance falls to about 0.55 eV.", "The magnetic cell is twice as large as the crystal's primitive cell. That folds the bands, so the next band can be the same one, brought from another wavevector.", "The remaining notes are on the crystal's structure and ground state.", "The lowest calculated mixture of competing phases rests on the fitted energy of W, with which that metal's compounds are usually off by 0.1 eV for each of its atoms, and seldom by over 0.3. Alloys and other metal-rich compounds of W are left out in r²SCAN+U, and one of them might lower the mixture."], "on_the_method": {"known_error": "We have no test on magnets or on bands as narrow as its holes', whose masses depend strongly on the functional and the U, and whose real carriers often hop as small polarons."}}, "run_times": {"this_property": ["r²SCAN+U single point with band energies, 5 runs (20 atoms, 150 k-points, spin-polarised): from 24 s (bands at 35 k-points) to 1.7 min (bands at 320 k-points) on 16 vCPUs (AMD EPYC), summing to 5.5 min.", "BoltzTraP2, band interpolation and Boltzmann transport (20 atoms, 10 bands, 335 irreducible k-points): 7 s on 4 vCPUs (AMD EPYC).", "Together these used 88 vCPU-minutes."]}}